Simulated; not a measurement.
{"formula": "LaCuTeSe", "space_group": "P2_1/c", "property": "Bader charges", "method": {"name": "r²SCAN+rVV10, with Bader's analysis of the density", "program": "our DFT code", "known_error": "In our tests on over 100 crystals, our DFT code's and VASP's mean charges of an element differed by 0.01 e in the median, and by about 0.3 e at most, in perchlorates, where our DFT code's match a calculation with all the electrons."}, "notes": ["A Bader charge is not an oxidation state: in a salt it's usually smaller, and in an alloy it also counts how the atoms share the space.", "Our own script averages the atoms' charges, and gives any maximum of the density on a bond between two like atoms of a non-metal or metalloid to those atoms.", "The values leave out spin–orbit coupling.", "The remaining notes are on the crystal's structure and ground state.", "r²SCAN+rVV10 puts Cu's and Ag's filled d levels too high, so such a compound's gap is typically 0.6 to 1.1 eV too narrow, and can close.", "With spin–orbit coupling a gap in r²SCAN+rVV10 is usually too narrow, so it needn't be nearer the real one than the gap without."], "structure": {"cell": {"a": 6.645, "b": 7.897, "c": 7.573, "beta": 94.96}, "sites": [["La", "4e", 0.1582, 0.0353, 0.2842], ["Cu", "4e", 0.4453, 0.655, 0.4549], ["Te", "4e", 0.3801, 0.1059, 0.7234], ["Se", "4e", 0.0967, 0.7254, 0.5002]], "relaxed_in": "r²SCAN+rVV10", "starting_structure": "a calculated one from the Open Quantum Materials Database"}, "values": {"mean_charges_e": {"La": 1.77, "Cu": 0.21, "Te": -0.84, "Se": -1.14}, "mean_basin_volumes_Å3": {"La": 21.6, "Cu": 14.9, "Te": 33.9, "Se": 28.4}}, "ground_state": {"method": "r²SCAN+rVV10", "program": "our DFT code", "energy_above_hull_meV_per_atom": 0, "magnetic_order": "none"}, "run_times": {"this_property": ["Our DFT code, r²SCAN+rVV10 single point with Bader charges (16 atoms, 112 k-points): 25 s on 16 vCPUs (AMD EPYC)."]}}